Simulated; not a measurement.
{"formula": "FeNi5", "space_group": "Amm2", "property": "plasma frequency and Fermi velocity", "method": {"name": "r²SCAN", "program": "The DFT code and BoltzTraP2 26.3.1", "known_error": "In our tests on 28 metals, its plasma frequencies missed the measured ones by 13% in the median and were mostly too high, most of all in the magnets Fe and FeSn, at 1.7 and 2.6 times the measured."}, "notes": ["BoltzTraP2 interpolated the bands from 545 irreducible k-points. The sums over the Fermi surface are at 300 K, without spin–orbit coupling. The plasma frequency is Drude's, unscreened. All electrons are taken to have one mean free path λ, which isn't calculated. Correlations that make electrons heavier are left out.", "These are the figures of the magnetic order that is given, and can change much with that order.", "The remaining notes are on the crystal's structure and ground state.", "r²SCAN puts the magnetic metals Cr, Fe and Co too low in energy beside many of their compounds, so one that has been made can seem unstable, most of all where that element is among its competing phases.", "r²SCAN can give a metal moments that are too large, or that the real one lacks, and can choose the wrong order."], "caution": "The crystal's structure or ground state is in some doubt; see the notes after the results.", "structure": {"cell": {"a": 4.032, "b": 2.483, "c": 12.86}, "sites": [["Fe", "2a", 0, 0, 0], ["Ni", "2a", 0, 0, 0.3319], ["Ni", "2a", 0, 0, 0.6662], ["Ni", "2b", 0.5, 0, 0.1122], ["Ni", "2b", 0.5, 0, 0.4424], ["Ni", "2b", 0.5, 0, 0.7779]], "relaxed_in": "r²SCAN", "starting_structure": "a calculated one from the Alexandria database"}, "values": {"plasma_frequency_eV": 6.3, "rms_fermi_velocity_1e5_m_per_s": 3.97, "resistivity_times_mean_free_path_1e-16_ohm_m2": 7.01, "lowest_plasma_frequency_eV": 5.86, "highest_plasma_frequency_eV": 7.05, "resistivity_times_mean_free_path_along_best_axis_1e-16_ohm_m2": 5.01, "resistivity_times_mean_free_path_along_worst_axis_1e-16_ohm_m2": 10.6, "spin_polarisation_of_current_percent": 63}, "ground_state": {"method": "r²SCAN", "program": "dft", "energy_above_hull_meV_per_atom": 63, "magnetic_order": "ferromagnetic"}, "notes_on_the_results": {"notes": ["The plasma frequency is 7.05 eV along b, 5.92 along a and 5.86 along c, with a root mean square of 6.30.", "The resistivity times λ is 5.01 × 10⁻¹⁶ Ω m² along b, 7.44 along a and 10.6 along c, with a harmonic mean of 7.01.", "The mean plasma frequency is 5.69 eV for the majority spin and 2.70 eV for the minority spin, which add in squares. In these sums the two spins have 0.14 and 0.89 states per eV and atom, with root-mean-square velocities of 9.77 and 1.83 × 10⁵ m/s. With one relaxation time, the current's spin polarisation is 63%, in favour of the majority spin.", "The remaining notes are on the crystal's structure and ground state.", "Another structure of this formula, one from Alexandria in space group Cmmm, lies 60 meV per atom below the crystal."]}, "run_times": {"this_property": ["r²SCAN single point with band energies, 3 runs (6 atoms, 1,280 k-points, spin-polarised): from 24 s (bands at 212 k-points) to 35 s (bands at 320 k-points) on 16 vCPUs (AMD EPYC), summing to 93 s.", "BoltzTraP2, band interpolation and Boltzmann transport, 2 runs (6 atoms, 17 bands): 42 s (212 irreducible k-points) and 52 s (545 irreducible k-points) on 4 vCPUs (AMD EPYC).", "Together these used 31 vCPU-minutes."]}}